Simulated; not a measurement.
{"formula": "NaClO4·H2O", "space_group": "C2/c", "property": "phonon spectrum", "method": {"name": "harmonic phonons by finite displacements in r²SCAN", "program": "The DFT code for the forces and phonopy 4.13 for the interpolation, with our own scripts for the force constants and sums", "known_error": "In our tests of r²SCAN on insulators without moments, the highest optical frequency at Γ, without any longitudinal shift, was typically 1.3% from the measured one (91 crystals) and the entropy at 298 K 1.2% (62), with nine in ten within about 6 and 4%, but one soft polar mode was 30% too low."}, "notes": ["The force constants are from frozen waves at 6 distinct wavevectors, on a superlattice that is at least 11 Å across.", "The LO–TO splitting is from Born charges and ε∞ found by perturbation theory with r²SCAN.", "The optical frequencies at Γ are without the shift of the longitudinal modes.", "The sums over the modes are given whether or not the crystal survives to each temperature, and leave out anharmonicity and thermal expansion.", "An instability between the calculated wavevectors could be missed, as could a weak one to a uniform strain.", "The Debye temperature is that of a Debye spectrum with the same mean frequency, and can lie far from the usual one, which rests on the sound waves.", "Wavevectors q are in the reciprocal axes of the conventional cell.", "The remaining notes are on the crystal's structure and ground state.", "The gap in r²SCAN is typically 20 to 30% too narrow, by our tests."], "caution": "Some of these results are doubtful; see the notes after them.", "structure": {"cell": {"a": 15.365, "b": 5.502, "c": 10.93, "beta": 109.79}, "sites": [["Na", "4c", 0.25, 0.25, 0], ["Na", "4e", 0, 0.5392, 0.25], ["H", "8f", 0.1072, 0.426, 0.5187], ["H", "8f", 0.1467, 0.3082, 0.422], ["Cl", "8f", 0.1274, 0.0262, 0.1962], ["O", "8f", 0.068, 0.1814, 0.6459], ["O", "8f", 0.0758, 0.2485, 0.1554], ["O", "8f", 0.1274, 0.4638, 0.4461], ["O", "8f", 0.1611, 0.0158, 0.3377], ["O", "8f", 0.2044, 0.0183, 0.1493]], "relaxed_in": "r²SCAN", "starting_structure": "a measured one from the Crystallography Open Database"}, "values": {"has_imaginary_modes": null, "highest_frequency_cm-1": 3760, "optical_frequencies_at_gamma_cm-1": [31, 46, 47, 49, 50, 54, 58, 61, 62, 66, 73, 75, 79, 83, 88, 89, 94, 101, 101, 107, 121, 130, 135, 136, 144, 161, 168, 168, 172, 172, 176, 193, 194, 202, 206, 207, 208, 211, 216, 216, 219, 245, 249, 269, 272, 378, 386, 386, 396, 443, 444, 444, 445, 474, 476, 478, 480, 555, 561, 588, 593, 605, 609, 612, 612, 619, 624, 626, 626, 627, 628, 629, 641, 651, 670, 690, 693, 960, 961, 961, 961, 1086, 1091, 1092, 1107, 1116, 1121, 1134, 1136, 1139, 1157, 1168, 1170, 1638, 1640, 1644, 1645, 3629, 3631, 3634, 3634, 3747, 3747, 3752, 3756], "highest_longitudinal_frequency_at_gamma_cm-1": 3760, "frequencies_at_zone_boundary_cm-1": {"q = (0, 0, 1/2)": [20, 20, 36, 36, 46, 46, 52, 52, 58, 58, 63, 63, 65, 65, 72, 72, 82, 82, 92, 92, 103, 103, 114, 114, 130, 130, 140, 140, 164, 164, 172, 172, 177, 177, 196, 196, 204, 204, 207, 207, 212, 212, 224, 224, 252, 252, 270, 270, 382, 382, 396, 396, 443, 443, 444, 444, 476, 476, 478, 478, 561, 561, 590, 590, 608, 608, 615, 615, 625, 625, 627, 627, 628, 628, 639, 639, 668, 668, 692, 692, 961, 961, 961, 961, 1089, 1089, 1109, 1109, 1127, 1127, 1136, 1136, 1160, 1160, 1170, 1170, 1639, 1639, 1646, 1646, 3630, 3630, 3636, 3636, 3749, 3749, 3756, 3756], "q = (1, 0, 0)": [24, 39, 40, 40, 42, 44, 48, 53, 54, 56, 58, 58, 66, 66, 70, 80, 86, 88, 92, 93, 94, 100, 112, 121, 128, 131, 136, 144, 167, 168, 168, 171, 172, 175, 198, 200, 202, 203, 205, 213, 214, 215, 220, 220, 248, 249, 272, 274, 381, 381, 392, 412, 443, 444, 444, 445, 475, 476, 479, 480, 548, 573, 585, 592, 608, 610, 611, 620, 620, 623, 625, 626, 627, 628, 631, 639, 653, 675, 695, 702, 961, 961, 961, 961, 1089, 1096, 1101, 1108, 1118, 1119, 1121, 1138, 1151, 1172, 1182, 1182, 1637, 1640, 1645, 1646, 3630, 3630, 3633, 3637, 3746, 3748, 3752, 3756], "q = (1, 0, 1/2)": [30, 30, 37, 37, 41, 41, 50, 50, 54, 54, 59, 59, 70, 70, 82, 82, 82, 82, 90, 90, 96, 96, 116, 116, 129, 129, 140, 140, 168, 168, 171, 171, 173, 173, 197, 197, 203, 203, 211, 211, 212, 212, 222, 222, 247, 247, 273, 273, 379, 379, 407, 407, 443, 443, 444, 444, 476, 476, 478, 478, 557, 557, 589, 589, 608, 608, 613, 613, 622, 622, 626, 626, 628, 628, 636, 636, 659, 659, 700, 700, 961, 961, 961, 961, 1092, 1092, 1110, 1110, 1115, 1115, 1130, 1130, 1160, 1160, 1184, 1184, 1639, 1639, 1646, 1646, 3630, 3630, 3636, 3636, 3749, 3749, 3754, 3754], "q = (1/2, 1/2, 1/2)": [40, 46, 49, 53, 56, 58, 60, 62, 64, 66, 74, 76, 78, 79, 83, 88, 88, 92, 94, 95, 98, 102, 108, 119, 120, 124, 137, 139, 166, 166, 167, 172, 173, 186, 190, 199, 200, 204, 205, 208, 212, 214, 217, 224, 247, 248, 272, 274, 386, 388, 395, 406, 442, 443, 444, 444, 476, 477, 478, 479, 551, 553, 588, 593, 606, 609, 612, 613, 613, 619, 627, 628, 628, 630, 636, 638, 652, 666, 690, 698, 960, 960, 960, 961, 1086, 1087, 1101, 1102, 1128, 1129, 1136, 1142, 1155, 1156, 1179, 1181, 1640, 1645, 1648, 1654, 3631, 3633, 3639, 3641, 3747, 3748, 3748, 3748], "q = (1/2, 1/2, 0)": [40, 44, 49, 50, 52, 57, 62, 62, 69, 70, 73, 75, 76, 80, 80, 88, 89, 94, 94, 96, 103, 103, 104, 111, 123, 124, 138, 139, 164, 166, 168, 173, 176, 184, 195, 197, 198, 200, 208, 208, 214, 214, 221, 224, 248, 248, 273, 274, 384, 386, 397, 409, 442, 444, 444, 444, 475, 477, 478, 479, 550, 555, 588, 594, 607, 610, 613, 613, 615, 615, 626, 628, 628, 629, 637, 639, 657, 659, 694, 696, 960, 960, 960, 960, 1086, 1087, 1089, 1109, 1127, 1131, 1135, 1146, 1154, 1160, 1162, 1193, 1640, 1644, 1650, 1654, 3632, 3632, 3640, 3641, 3746, 3747, 3748, 3749]}, "dispersion_cm-1": {"(ζ, 0, 0)": {"ζ = 0": [0, 0, 0, 31, 46, 47, 49, 50, 54, 58, 61, 62, 66, 73, 75, 79, 83, "…", 3634, 3747, 3747, 3752, 3756], "ζ = 1/2*": [20, 23, 28, 36, 43, 48, 49, 49, 50, 56, 62, 62, 67, 71, 73, "…", 3636, 3747, 3748, 3752, 3756], "ζ = 1": [24, 39, 40, 40, 42, 44, 48, 53, 54, 56, 58, 58, 66, 66, 70, "…", 3637, 3746, 3748, 3752, 3756]}, "(0, ζ, 0)": {"ζ = 0": [0, 0, 0, 31, 46, 47, 49, 50, 55, 61, 62, 64, 66, 73, 75, 79, 83, "…", 3645, 3747, 3747, 3752, 3756], "ζ = 1/2*": [38, 46, 48, 51, 51, 58, 61, 62, 66, 73, 73, 75, 76, 80, 81, "…", 3641, 3746, 3747, 3749, 3749], "ζ = 1": [24, 39, 40, 40, 42, 44, 48, 53, 54, 56, 58, 58, 66, 66, 70, "…", 3637, 3746, 3748, 3752, 3756]}, "(0, 0, ζ)": {"ζ = 0": [0, 0, 0, 31, 46, 47, 49, 50, 54, 58, 62, 62, 66, 73, 75, 80, 83, 88, "…", 3638, 3747, 3752, 3756, 3756], "ζ = 1/4*": [12, 15, 26, 35, 44, 47, 47, 50, 56, 56, 61, 66, 67, 70, 71, "…", 3637, 3748, 3751, 3756, 3756], "ζ = 1/2": [20, 20, 36, 36, 46, 46, 52, 52, 58, 58, 63, 63, 65, 65, 72, 72, 83, 83, 92, 92, 103, 103, 114, 114, 130, 130, 140, 140, 164, 164, "…", 1646, 1646, 3630, 3630, 3636, 3636, 3749, 3749, 3756, 3756]}}, "density_of_states": {"bin_width_cm-1": 200, "percent_of_modes": [34, 14, 12, 15, 4, 11, 0, 0, 4, 0, 0, 0, 0, 0, 0, 0, 0, 0, 7]}, "mean_frequency_cm-1": 719, "mean_frequency_by_element_cm-1": {"Na": 183, "H": 1681, "Cl": 653, "O": 455}, "debye_temperature_of_the_mean_frequency_K": 1379, "widest_gap_cm-1": 1975, "branch_groups": [{"branches": 28, "range_cm-1": [0, 147], "kinetic_energy_percent": {"O": 72, "Cl": 14, "Na": 12}}, {"branches": 16, "range_cm-1": [161, 231], "kinetic_energy_percent": {"O": 51, "Na": 39}}, {"branches": 2, "range_cm-1": [245, 255], "kinetic_energy_percent": {"Na": 51, "O": 46}}, {"branches": 2, "range_cm-1": [269, 275], "kinetic_energy_percent": {"Na": 51, "O": 44}}, {"branches": 4, "range_cm-1": [378, 425], "kinetic_energy_percent": {"H": 82, "O": 15}}, {"branches": 4, "range_cm-1": [442, 445], "kinetic_energy_percent": {"O": 99}}, {"branches": 4, "range_cm-1": [474, 481], "kinetic_energy_percent": {"O": 96}}, {"branches": 2, "range_cm-1": [548, 574], "kinetic_energy_percent": {"H": 89}}, {"branches": 2, "range_cm-1": [585, 596], "kinetic_energy_percent": {"H": 84, "O": 12}}, {"branches": 12, "range_cm-1": [604, 641], "kinetic_energy_percent": {"O": 70, "Cl": 18, "H": 12}}, {"branches": 4, "range_cm-1": [651, 702], "kinetic_energy_percent": {"H": 66, "O": 29}}, {"branches": 4, "range_cm-1": [960, 962], "kinetic_energy_percent": {"O": 99}}, {"branches": 12, "range_cm-1": [1085, 1194], "kinetic_energy_percent": {"O": 56, "Cl": 43}}, {"branches": 4, "range_cm-1": [1637, 1654], "kinetic_energy_percent": {"H": 93}}, {"branches": 4, "range_cm-1": [3629, 3645], "kinetic_energy_percent": {"H": 95}}, {"branches": 4, "range_cm-1": [3746, 3760], "kinetic_energy_percent": {"H": 94}}], "zero_point_energy_meV_per_atom": 133.7, "vibrational_free_energy_meV_per_atom": {"50 K": 133, "100 K": 130, "200 K": 119, "298 K": 101, "600 K": 16, "1000 K": -143}, "vibrational_entropy_J_per_K_mol_atoms": {"50 K": 3.1, "100 K": 7.6, "200 K": 14.8, "298 K": 20.3, "600 K": 32.7, "1000 K": 43.4}, "isochoric_heat_capacity_J_per_K_mol_atoms": {"50 K": 4.7, "100 K": 8.3, "200 K": 12.6, "298 K": 15.4, "600 K": 19.8, "1000 K": 21.9}, "isochoric_specific_heat_at_298_K_J_per_g_K": 0.988, "mean_on_site_force_constant_N_per_m": {"Na": 54, "H": 288, "Cl": 1346, "O": 399}, "rms_displacement_along_one_axis_at_298_K_Å": null, "rms_displacement_along_one_axis_at_0_K_Å": null, "rms_displacement_by_axis_at_298_K_Å": null}, "measured": ["Measured: standard entropy 191 J/(mol K) for NaClO4(H2O), or 21.2 J/(K·mol of atoms) (298 K).", "Measured: standard entropy 191 J/(mol K) for NaClO4(H2O) (298 K)."], "ground_state": {"method": "r²SCAN", "program": "dft", "energy_above_hull_meV_per_atom": 46, "magnetic_order": "none"}, "notes_on_the_results": {"notes": ["No mode is imaginary at the wavevectors that were calculated. Between them the interpolation dips to 10i cm⁻¹ in a few modes, which is probably its own error. Calculated directly at q = (1/8, 1/8, 0), where it gave 10i, the lowest mode is 14 cm⁻¹.", "The zone's boundary is listed only where a wave doubles the cell. The softest mode there has 61% of its kinetic energy on O, 25% on Cl and 13% on Na. O moves furthest.", "The displacements are unsettled and may be far off, and the sums at 50 to 200 K are less sure than the rest, since they rest on the longest waves, which the interpolation makes too soft.", "A mode at Γ or on the zone's boundary is too soft, beside the calculation's noise, to be sure of its frequency or that it's real.", "The dispersion's lines are in the reciprocal axes of the conventional cell, and run from Γ up to the wave that doubles the primitive cell. A point with * is interpolated, which is least sure for the lowest branches, and can make a real mode imaginary. At ζ = 0 the longitudinal modes have their shift for that direction. Here the interpolation may well make the lowest modes too soft. Only the lowest and the highest modes are listed, and … stands for the rest."]}, "run_times": {"this_property": ["r²SCAN single point (36 atoms, 32 k-points): 26 s on 4 vCPUs (AMD EPYC).", "r²SCAN single point, 310 runs: from 8 s (36 atoms, 32 k-points) to 3.6 min (288 atoms, 6 k-points) on 16 vCPUs (AMD EPYC), summing to 3.0 h.", "r²SCAN DFPT permittivity and Born charges with their ground state (36 atoms, 24 k-points, further k-points of its own for the field's response): 22 s on 16 vCPUs (AMD EPYC).", "phonopy, phonon spectrum and thermal properties from given force constants (36 atoms): 17 s on 4 vCPUs (AMD EPYC).", "phonopy, phonon density of states from given force constants (36 atoms): 8 s on 4 vCPUs (AMD EPYC).", "phonopy, phonon dispersion from given force constants (36 atoms): 2 s on 4 vCPUs (AMD EPYC).", "Together these used 48 vCPU-hours."]}}